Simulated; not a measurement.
{"formula": "Eu2TiO5", "space_group": "Pnma", "property": "band gap and magnetic moments under pressure", "method": {"name": "r²SCAN, from cells of slightly less and more volume with the shape and atoms relaxed, at 0 K", "program": "dft", "known_error": "In our tests of r²SCAN on nine mostly stiff crystals without moments, the gap's dE/d ln V was on average 1.0 eV from the measured one and its dE/dP 7 meV per GPa, though a soft crystal's error per GPa can be many times that, and those tests say nothing of a magnet's slopes."}, "notes": ["The remaining notes are on the crystal's structure and ground state.", "r²SCAN puts Eu's filled 4f levels too high, which narrows the gap of a compound of divalent Eu or closes it, and its volume can be 5% too small. It also binds trivalent Eu too weakly, by about 0.6 eV for each Eu atom beyond its usual error, in our test against measurement.", "Beside the open 4f shell of trivalent Ce, Eu or Yb, the gap in r²SCAN usually opens at the 4f levels, and was 4 to 8 times too narrow in our tests on five oxides.", "r²SCAN can choose the wrong magnetic order, or give one to a crystal that really has none."], "caution": "The crystal's structure or ground state is in some doubt; see the notes after the results.", "values": {"gap_slope_with_pressure_meV_per_GPa": 12.3, "gap_slope_with_log_volume_eV": -1.67, "least_direct_gap_slope_with_log_volume_eV": -1.67, "log_moment_slope_with_log_volume": 0.13, "hydrostatic_bulk_modulus_GPa": 135}, "structure": {"cell": {"a": 10.603, "b": 3.778, "c": 11.25}, "sites": [["Eu", "4c", 0.1066, 0.25, 0.2197], ["Eu", "4c", 0.1355, 0.25, 0.5604], ["Ti", "4c", 0.1833, 0.25, 0.8777], ["O", "4c", 0.021, 0.25, 0.8394], ["O", "4c", 0.2267, 0.25, 0.0414], ["O", "4c", 0.2681, 0.25, 0.7295], ["O", "4c", 0.2639, 0.25, 0.3813], ["O", "4c", 0.4932, 0.25, 0.1033]], "relaxed_in": "r²SCAN", "starting_structure": "a measured one from the Crystallography Open Database"}, "ground_state": {"method": "r²SCAN", "program": "dft", "energy_above_hull_meV_per_atom": 0, "band_gap_eV": 0.35, "magnetic_order": "ferromagnetic"}, "notes_on_the_results": {"notes": ["With 1% less and more volume (steps of 0.01 in ln V), and the shape and atoms relaxed, in the same magnetic order, the pressure changes by +1.39 and −1.32 GPa, which is a bulk modulus of 135 GPa. Each 1% of volume changes a by 0.41%, b by 0.26% and c by 0.34%.", "The r²SCAN gap changes by +16 meV when squeezed and by −17 meV when stretched, so dE/d ln V is −1.67 eV and dE/dP is 12.3 meV per GPa.", "The gap stays direct, so the least direct gap has nearly the same slope.", "The integral of the spin density's size, which is 1.59 μB per atom, changes by −0.13% when squeezed and by +0.14% when stretched, so d ln m/d ln V is 0.13. The net moment doesn't change.", "The remaining notes are on the crystal's structure and ground state.", "Its Eu has a moment of about 6 μB, which marks it as trivalent, or nearly so. The real trivalent ion has no moment in its ground state, since its orbital moment, which is left out here, cancels its spin. r²SCAN also puts its one empty majority-spin 4f level at or just above the Fermi level, which closes any real gap or makes it far too narrow."]}, "run_times": {"this_property": ["r²SCAN relaxation in a fixed cell, 6 runs (32 atoms, 90 k-points, spin-polarised): from 64 s (1 step) to 1.9 min (5 steps) on 16 vCPUs (AMD EPYC), summing to 8.4 min.", "r²SCAN single point with band energies, 3 runs (32 atoms, 90 k-points, bands at 25 k-points, spin-polarised): 40 to 45 s each on 16 vCPUs (AMD EPYC), summing to 2.1 min.", "Together these used 2.8 vCPU-hours."]}}